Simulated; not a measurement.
{"formula": "Nb3S4", "space_group": "C2/m", "property": "relaxed structure and formation energy", "method": {"name": "r²SCAN", "program": "dft", "known_error": "On compounds other than oxides and halides in our tests, it missed measured formation enthalpies by 0.06 eV per atom and volumes by 1.6% on average. Its competing phases and elements may have used any of our builds. Put on one zero, their energies agreed within 0.13 meV per atom in nine of ten, but about one magnetic run in fifty ended in another state."}, "notes": ["A learned potential took the relaxation's first steps, and DFT finished it. No distortion of lower symmetry was looked for, except any that an order of spins or orbitals brings, so the crystal may be unstable against one.", "The hull is built from a list of measured and predicted phases of these elements, in the same method. Most of those were relaxed by a learned potential and then loosely by DFT, which in a few left the potential's cell as it was.", "In our tests the cohesive energies of 22 transition metals missed by 0.4 eV per atom on average, and a compound carries its elements' errors in proportion.", "A label such as Nb1 counts that element's sites, in the structure's order.", "The formation energy is relative to bcc Nb and orthorhombic S₈.", "r²SCAN can give a metal moments that are too large, or that the real one lacks, and can choose the wrong order."], "caution": "Some of these results are doubtful; see the notes after them.", "structure": {"cell": {"a": 13.53, "b": 3.369, "c": 6.075, "beta": 114.4}, "sites": [["Nb", "2a", 0, 0, 0], ["Nb", "4i", 0.2585, 0, 0.3182], ["S", "4i", 0.1081, 0, 0.4479], ["S", "4i", 0.3608, 0, 0.0201]], "relaxed_in": "r²SCAN", "before_relaxation": {"source": "a calculated one from the Alexandria database", "space_group": "C2/m", "cell": {"a": 13.611, "b": 3.298, "c": 6.119, "beta": 114.08}, "sites": [["Nb", "2a", 0, 0, 0], ["Nb", "4i", 0.258, 0, 0.3161], ["S", "4i", 0.1066, 0, 0.4427], ["S", "4i", 0.3627, 0, 0.0274]]}}, "values": {"formation_energy_eV_per_atom": -1.251, "energy_above_hull_meV_per_atom": 52, "cohesive_energy_eV_per_atom": 5.7, "band_gap_eV": 0.0, "states_at_fermi_level_per_eV_per_atom": 0.16, "unenhanced_sommerfeld_coefficient_mJ_per_K2_per_mol_of_atoms": 0.39, "density_g_per_cm3": 5.36, "volume_Å3_per_atom": 18.01, "magnetic_order": "antiferromagnetic", "kind_of_order_is_decided_in_this_method": true, "net_moment_μB_per_formula_unit": 0.0, "dimensions_of_bonding": 3, "is_polar": false, "nearest_neighbours_Å": {"Nb–S": 2.45}, "neighbours": {"Nb1": "6 S (2 at 2.50 and 4 at 2.57 Å) and 4 Nb (2 at 3.22 and 2 at 3.37 Å) [NbS₆ octahedron, angles 82 to 98°]", "Nb2": "6 S at 2.45 to 2.70 Å and 5 Nb (2 at 2.86, 1 at 3.22 and 2 at 3.37 Å) [NbS₆ octahedron, uneven bonds, angles 78 to 109°]", "S1": "4 Nb (2 at 2.45, 1 at 2.47 and 1 at 2.50 Å)", "S2": "5 Nb (2 at 2.57, 2 at 2.63 and 1 at 2.70 Å)"}, "lowest_mixture_of_other_formulas": [{"formula": "Nb2S3", "space_group": "P6_322", "share_of_atoms": 0.915, "formation_energy_eV_per_atom": -1.341, "structure_is_from": "our own calculations"}, {"formula": "Nb14S5", "space_group": "Pnma", "share_of_atoms": 0.085, "formation_energy_eV_per_atom": -0.649, "structure_is_from": "the Materials Project"}], "energy_above_that_mixture_meV_per_atom": 32}, "measured": ["Measured on Nb3S4 (P63/m): Sommerfeld coefficient 1.94 mJ/(K²·mol of atoms).", "Measured on Nb3S4 (P63/m): band gap 0 eV (a metal, no gap)."], "notes_on_the_results": {"notes": ["The states at the Fermi level are averaged over about 0.1 eV. Its bands overlap so little that this average may be what gives it most of them, so they and the Sommerfeld coefficient are only rough.", "Through its 6 S, Nb1 shares faces with 2 Nb, edges with 2 Nb, and corners with 12 Nb (Nb–S–Nb 126 to 128°). Through its 6 S, Nb2 shares a face with 1 Nb, edges with 6 Nb, and corners with 6 Nb (Nb–S–Nb 126 to 128°).", "The crystal lies 52 meV per atom above another structure of this formula, one from the Materials Project in space group P6_3/m. That structure has a formation energy of −1.303 eV per atom and 19.5 Å³ per atom, and is listed with 14 atoms in its primitive cell. On its own mesh of k-points, that structure's gap is zero in r²SCAN. The Materials Project or the COD lists a sample in that space group.", "The relaxed crystal is itself among the listed phases, one built by analogy with a form of V₃S₄.", "It has no gap, as the valence and conduction bands overlap, by at least 0.12 eV.", "Its bands, in r²SCAN, touch or overlap only slightly, and that functional can close a real gap."]}, "run_times": {"relaxation_and_ground_state": ["The learned potential PET-MAD, first guess at the structure, which DFT may not use (7 atoms): 15 s on 4 vCPUs (AMD EPYC).", "r²SCAN single point, 4 runs (7 atoms): from 10 s (288 k-points, light settings) to 15 s (288 k-points, spin-polarised, light settings) on 4 vCPUs (AMD EPYC), summing to 50 s.", "r²SCAN single point, 13 runs (spin-polarised): from 8 s (7 atoms, 384 k-points, light settings) to 64 s (28 atoms, 240 k-points) on 16 vCPUs (AMD EPYC), summing to 5.2 min.", "r²SCAN relaxation, 4 runs (spin-polarised): from 16 s (7 atoms, 288 k-points, 8 steps) to 48 s (28 atoms, 90 k-points, 7 steps) on 16 vCPUs (AMD EPYC), summing to 1.9 min.", "r²SCAN single point with band energies, 3 runs (14 atoms, 480 k-points, spin-polarised): from 28 s (bands at 30 k-points) to 54 s (bands at 484 k-points) on 16 vCPUs (AMD EPYC), summing to 1.9 min.", "Together these used 2.5 vCPU-hours."]}}